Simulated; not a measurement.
{"property": "core-level binding energies and their shifts (XPS)", "surface": "α-cristobalite SiO₂(101) with 4.9 single silanols per nm²", "species": "Al(NEt2)3 (tris(diethylamido)aluminium), adsorbed whole. Its Al is bonded to 1 O of the surface. It accepts 2 hydrogen bonds.", "structure_from": "r²SCAN+rVV10 in our DFT code relaxed it, after a search with a learned potential. It's the lowest structure found in which the adsorbate stays whole, but the search also met a lower product of a reaction. In that functional it lies at -1.56 eV from the clean slab and the free adsorbate.", "series": ["Core levels after adsorption of compounds of Al on α-cristobalite SiO₂(101) with 4.9 single silanols per nm², changing the ligands", "Core levels after adsorption of Al(NEt2)3 on the metals, nitrides and oxides that meet in selective deposition, changing the surface"], "slab": "The slab was cut from the bulk crystal, with two sheets of tetrahedra. Its lowest layers are held at the bulk's places, and their cut bonds are capped with H. Its top was annealed with the learned potential PET-MAD-S 1.6, and r²SCAN+rVV10 then chose among several forms. Here its cell has 64 O, 32 Si, 46 H, Al, 12 C and 3 N in all, on 1.63 nm², which makes 0.61 of the added species per nm².", "definition": "A binding energy is the energy that takes one electron out of that atom's core shell, with the other electrons relaxed and the nuclei held, as in the main line of an X-ray photoelectron spectrum (XPS). It counts from the clean face's vacuum level, with the substrate's own lines held where they are on the clean face, as spectra are aligned in practice. A measured spectrum counts from the sample's Fermi level, and so lies several eV lower, so it's the distances between the lines here, the substrate's included, that compare with one. A shift is this line less the other, so that a positive one is a higher binding energy. Its initial-state part is the change in the depth of the shell's Kohn–Sham level without a hole, and its final-state part is the rest, which is negative where the hole is better screened. Satellites, multiplets and vibrations are left out.", "method": "Plane-wave PAW DFT in VASP 6.6.1, in r²SCAN, HSE06 and PBEsol, all on that one structure, with a cutoff of 450 eV, real-space projectors, Gaussian smearing of 0.05 eV, the Γ point, and the Coulomb kernel cut off across the vacuum. The PAW files are O, Si_GW, H, Al_GW, C and N_GW. Each energy is the difference of two self-consistent total energies, with and without the hole (ΔSCF). The hole is spherical and has no spin, and the rest of the core is frozen. The runs have no spin. The electron leaves the slab. Our own classical correction turns the thin slab, with a hole in every cell, into a thick solid with one hole. It treats the hole as a charge in a layered dielectric (after Komsa and Pasquarello, Phys. Rev. Lett. 110, 095505, 2013), whose permittivity is the slab's own answer to a field in r²SCAN. With a hole the bands' fillings are held, with few or no empty bands, so VASP's warnings of too few bands and of their order are expected. The energy is minimised until a step gains under 3 meV, or for at most 16 steps (twice, if those still gain over 30), in PBEsol from the ground state's orbitals, and then in each other functional from the last one's. That aims at the state which grows out of the ground state, though where the hole pulls an empty level down, electrons can drift into it. Charges are Bader's, from critic2, and count the hole's own. They're only a rough guide to a shift, since a hole makes its atom's basin swell, and the border between two atoms of one element moves easily. So a species' gain of Bader electrons overstates what the hole draws from the slab, most of all where its atom is bonded to the surface. A bond here is a distance within about 0.4 Å of the sum of two covalent radii.", "scale": "The calculation gives only differences, so each functional is made to match one measured line of each element, which no shift depends on: Al 2p3/2 at 72.7 eV from the Fermi level in aluminium (as given by Preobrajenski et al., 2021), with HSE06 made to match r²SCAN on AlCl3 gas instead; N 1s at 405.52 eV in NH3 gas (as given by Jana and Herbert, 2023); C 1s at 290.84 eV in CH4 gas (as given by Wang and Chong, 2025); O 1s at 539.9 eV in H2O gas (as given by Ozaki et al., 2016); Si 2p3/2 at 107.1 eV in SiH4 gas (our estimate from the 107.3 eV that Ozaki et al., 2016 give for Si 2p, which we take for the doublet's centre). ", "known_errors": "Our lab check was on OH, water and small molecules on oxides, half of them on TiO₂. r²SCAN missed 14 measured shifts between two lines of one element in one sample by 0.30 eV on average, or 11% of their mean size (HSE06 by 0.31 eV and PBEsol by 0.29 eV), and by 1.1 at most, and had the right sign in 14 of the 14 of 0.2 eV or more. It missed 4 distances between lines of unlike elements by 0.34 eV on average, or 0.16% (HSE06 by 0.26 eV and PBEsol by 0.53 eV), and by 0.5 at most. That met our own marks. It had no case like this one, with such a species on this sort of substrate, so these values' errors may be larger. The scale of Al is set in a metallic crystal, and carries over to other materials less well. On such scales r²SCAN's binding energies of gases were off from measurements by -0.1 to +0.1 eV for Sn, -1.2 to -0.3 eV for Ti, -1.1 to -0.3 eV for Cr, +0.3 to +0.4 eV for Fe and +0.2 to +0.9 eV for Co (at most 0.3%), and no other element was tested. A distance between such a line and another element's has that error too, and shifts between like compounds should be surer. On the molecules by which we chose the PAW files, r²SCAN's shifts differed on average from those of all-electron PySCF, whose whole core relaxes, by 0.15 eV for Al (6%; 6 molecules; 0.09 eV in the final-state part alone), 0.04 eV for N (1%; 8 molecules; 0.02 eV in the final-state part alone), 0.05 eV for C (1%; 10 molecules; 0.03 eV in the final-state part alone), 0.03 eV for O (2%; 8 molecules; 0.05 eV in the final-state part alone) and 0.18 eV for Si (7%; 6 molecules; 0.11 eV in the final-state part alone). In tests on a few insulators and semiconductors, a line moved by 0.03 eV on average and 0.16 at most with the holes twice as far apart, at the same coverage (21 holes, in PBEsol); by 0.03 eV on average and 0.10 at most with a thicker slab (9 holes, in PBEsol); by 0.01 eV on average and 0.08 at most with a finer k-mesh (15 holes, in PBEsol); by 0.03 eV on average and 0.13 at most with a cutoff of 600 eV and exact projectors (9 holes, in r²SCAN). Between our thin slabs of one compound, the distance of the substrate's own lines from each other varies by up to about 0.4 eV (0.7 in SrTiO₃). No shift of a surface species from a free molecule was checked against measurements, and such a one also has the error of the face's vacuum level. The lines are for this coverage, and include the field of the species in the other cells. In three PBEsol tests outside metals, a quarter of the coverage moved a line by 0.14 to 0.37 eV, or 14 to 27% of the species' change to the vacuum level. A line also depends on its structure: bonds 0.02 Å shorter moved one molecule's Hf 4f by 0.22 eV.", "substrate": {"about": "Its own lines are of a hole on one atom near the clean slab's middle, which is only 4 Å under its outermost atoms, moved by their initial-state shifts to the mean of that element's atoms there.", "binding_energy_eV": {"Si 2p3/2": {"r²SCAN": 108.64, "HSE06": 108.69, "PBEsol": 108.4}, "O 1s": {"r²SCAN": 537.97, "HSE06": 537.95, "PBEsol": 537.94}}, "electronic_permittivity_in_the_slab's_middle_in_r²SCAN": 2.2, "change_of_the_vacuum_level_from_the_clean_face's_in_r²SCAN_eV": -0.45}, "lines": [{"line": "Al 2p3/2", "atom": "Al1", "which_is": "Al in Al(NEt2)3, bonded to 3 N, and to O of the surface", "atoms_like_it_with_itself": 1, "bond_lengths_ang": {"N": [1.82, 1.86, 1.86], "surface O": [1.97]}, "height_over_the_clean_face's_outermost_heavy_atom_ang": 1.8, "binding_energy_eV": {"r²SCAN": 79.07, "HSE06": 79.03, "PBEsol": 78.9}, "shifts": [{"from": "free Al(NEt2)3's Al bonded to 3 N", "eV": {"r²SCAN": 0.57, "HSE06": 0.52, "PBEsol": 0.52}, "initial-state_part_in_r²SCAN_eV": 1.04, "final-state_part_in_r²SCAN_eV": -0.47}], "in_r²SCAN": {"bader_charge_without_and_with_the_hole_e": [2.42, 2.73], "species'_gain_of_bader_electrons_with_the_hole": 0.15, "correction_for_the_hole's_images_already_included_eV": 2.27}}, {"line": "N 1s", "atom": "N2", "which_is": "N in Al(NEt2)3, bonded to 2 C and Al", "atoms_like_it_with_itself": 3, "bond_lengths_ang": {"C": [1.48, 1.48], "Al": [1.86]}, "hydrogen_bonds": ["accepted from O, 1.86 Å from the H"], "height_over_the_clean_face's_outermost_heavy_atom_ang": 1.8, "binding_energy_eV": {"r²SCAN": 403.04, "HSE06": 403.09, "PBEsol": 403.21}, "shifts": [{"from": "free Al(NEt2)3's N bonded to 2 C and Al", "eV": {"r²SCAN": 0.04, "HSE06": 0.05, "PBEsol": 0.04}, "initial-state_part_in_r²SCAN_eV": 0.65, "final-state_part_in_r²SCAN_eV": -0.61}], "in_r²SCAN": {"bader_charge_without_and_with_the_hole_e": [-1.43, -1.28], "species'_gain_of_bader_electrons_with_the_hole": 0.11, "range_of_the_like_atoms'_initial-state_shifts_from_this_one_eV": [-0.33, 0.22], "correction_for_the_hole's_images_already_included_eV": 2.27}}, {"line": "C 1s", "atom": "C3", "which_is": "C in Al(NEt2)3, bonded to 2 H, N and C", "atoms_like_it_with_itself": 6, "bond_lengths_ang": {"H": [1.1, 1.1], "N": [1.47], "C": [1.51]}, "height_over_the_clean_face's_outermost_heavy_atom_ang": 2.1, "binding_energy_eV": {"r²SCAN": 290.76, "HSE06": 290.79, "PBEsol": 290.77}, "shifts": [{"from": "free Al(NEt2)3's C bonded to 2 H, N and C", "eV": {"r²SCAN": -0.06, "HSE06": -0.07, "PBEsol": -0.08}, "initial-state_part_in_r²SCAN_eV": 0.48, "final-state_part_in_r²SCAN_eV": -0.54}], "in_r²SCAN": {"bader_charge_without_and_with_the_hole_e": [0.35, -0.77], "species'_gain_of_bader_electrons_with_the_hole": 0.07, "range_of_the_like_atoms'_initial-state_shifts_from_this_one_eV": [-0.07, 0.08], "correction_for_the_hole's_images_already_included_eV": 2.28}}, {"line": "C 1s", "atom": "C4", "which_is": "C in Al(NEt2)3, bonded to 3 H and C", "atoms_like_it_with_itself": 6, "bond_lengths_ang": {"H": [1.09, 1.09, 1.09], "C": [1.53]}, "height_over_the_clean_face's_outermost_heavy_atom_ang": 4.1, "binding_energy_eV": {"r²SCAN": 289.93, "HSE06": 289.94, "PBEsol": 289.92}, "shifts": [{"from": "free Al(NEt2)3's C bonded to 3 H and C", "eV": {"r²SCAN": -0.21, "HSE06": -0.21, "PBEsol": -0.24}, "initial-state_part_in_r²SCAN_eV": 0.38, "final-state_part_in_r²SCAN_eV": -0.59}], "in_r²SCAN": {"bader_charge_without_and_with_the_hole_e": [-0.03, -1.11], "species'_gain_of_bader_electrons_with_the_hole": 0.08, "range_of_the_like_atoms'_initial-state_shifts_from_this_one_eV": [-0.16, 0.19], "correction_for_the_hole's_images_already_included_eV": 2.4}}, {"line": "O 1s", "atom": "O5", "which_is": "surface O bonded to H and Si, and to Al of the species", "atoms_like_it_with_itself": 1, "bond_lengths_ang": {"H": [0.98], "Si": [1.68], "species Al": [1.97]}, "height_over_the_clean_face's_outermost_heavy_atom_ang": 0.1, "binding_energy_eV": {"r²SCAN": 539.56, "HSE06": 539.56, "PBEsol": 539.42}, "shifts": [{"from": "the substrate's own line", "eV": {"r²SCAN": 1.59, "HSE06": 1.61, "PBEsol": 1.47}, "initial-state_part_in_r²SCAN_eV": 1.61, "final-state_part_in_r²SCAN_eV": -0.02}], "in_r²SCAN": {"bader_charge_without_and_with_the_hole_e": [-1.53, -0.98], "correction_for_the_hole's_images_already_included_eV": 2.18}}], "agreement_of_the_functionals": {"shifts_whose_sign_they_agree_on": 3, "shifts_whose_sign_they_disagree_on": 0, "other_shifts_within_0.1_eV_of_zero_in_one_or_more": 2, "their_mean_span": "0.05 eV, or 10% of the shifts' mean size"}, "clean_face's_top_atoms'_binding_energies_in_r²SCAN_eV": ["O bonded to H and Si, 0.3 Å deep: 538.52", "O bonded to 2 Si, 1.3 Å deep: 538.13", "O bonded to 2 Si, 1.9 Å deep: 538.04", "O bonded to 2 Si, 2.9 Å deep: 537.98"], "structure": {"about": "In Å, with z along the outward normal. The atoms with lines are numbered, and the rest of the species and the slab's nearest atoms follow.", "cell_ang": [[12.857, 0.0, 0.0], [-2.052, 12.692, 0.0], [0.0, 0.0, 25.0]], "atoms": ["Al1 0.00 0.00 0.00", "N2 -0.31 1.83 -0.04", "C3 -1.70 -2.39 0.32", "C4 0.55 2.50 2.26", "O5 0.92 -0.48 -1.68", "C 1.18 -0.93 3.45", "C 1.28 -1.60 2.09", "N 1.39 -0.69 0.95", "C 2.72 -0.10 0.80", "C 3.75 -1.03 0.16", "H 2.03 -0.28 3.66", "H 1.13 -1.68 4.25", "H 0.27 -0.32 3.51", "H 0.40 -2.23 1.95", "H 2.14 -2.29 2.10", "H 3.11 0.24 1.77", "H 2.64 0.80 0.19", "H 3.86 -1.97 0.71", "H 3.48 -1.29 -0.87", "H 4.73 -0.55 0.12", "C -0.64 2.27 1.34", "C 0.59 2.79 -0.70", "C 0.19 4.26 -0.52", "H 1.18 3.33 1.91", "H 1.17 1.61 2.32", "H 0.21 2.75 3.26", "H -1.27 3.17 1.30", "H -1.27 1.50 1.79", "H 1.63 2.69 -0.35", "H 0.60 2.57 -1.77", "H 0.36 4.61 0.50", "H -0.86 4.42 -0.76", "H 0.80 4.88 -1.18", "C -3.06 -0.45 2.11", "C -2.80 -0.26 0.62", "N -1.60 -0.93 0.10", "C -0.64 -3.17 -0.43", "H -3.34 -1.48 2.35", "H -3.88 0.20 2.43", "H -2.18 -0.20 2.70", "H -2.73 0.80 0.38", "H -3.68 -0.64 0.06", "H -2.69 -2.71 -0.01", "H -1.65 -2.63 1.39", "H -0.68 -2.95 -1.49", "H -0.80 -4.24 -0.31", "H 0.36 -2.95 -0.07", "H 1.52 -1.14 -1.28", "H -2.07 -0.93 -1.38", "Si 1.27 0.05 -3.23", "H -1.79 2.21 -1.12", "O -1.70 -3.02 -3.69", "O -1.16 4.12 -3.21", "O -0.06 0.85 -3.61", "O -2.59 -0.88 -2.28", "O 3.13 5.37 -2.17", "O 2.56 1.00 -3.14", "O 1.56 -4.26 -2.12", "O -2.58 2.50 -1.67", "O 1.50 -1.20 -4.21", "O 1.37 4.28 -3.88", "O 3.72 -2.35 -3.59", "H 2.48 -4.24 -1.84", "O 4.66 -3.95 -1.80", "Si -0.10 4.89 -4.14", "Si -2.42 3.10 -3.15", "O 0.02 6.46 -3.80", "Si -2.58 -1.66 -3.66", "O -0.31 -5.19 -3.80", "Si -1.79 -4.59 -4.07", "Si 2.91 4.68 -3.63"]}, "run_times": ["the ground state of a slab in VASP, in PBEsol and then r²SCAN and then HSE06, with its answer to a field (158 atoms): 1,807 s on 16 vCPUs (Intel Xeon).", "a core hole of a slab in VASP, in PBEsol and then r²SCAN and then HSE06, 5 runs (158 atoms): 821 to 1,322 s each on 16 vCPUs (AMD EPYC, Intel Xeon)."]}